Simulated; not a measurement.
{"formula": "Fe4Rh4Pd5", "space_group": "I4/m", "property": "Bader charges", "method": {"name": "r²SCAN, with Bader's analysis of the density", "program": "our DFT code", "known_error": "In our tests on over 100 crystals, our DFT code's and VASP's mean charges of an element differed by 0.01 e in the median, and by about 0.3 e at most, in perchlorates, where our DFT code's match a calculation with all the electrons."}, "notes": ["A Bader charge is not an oxidation state: in a salt it's usually smaller, and in an alloy it also counts how the atoms share the space.", "Our own script averages the atoms' charges, and gives any maximum of the density on a bond between two like atoms of a non-metal or metalloid to those atoms.", "Electrons between the atoms, as in an electride, count as an atom's unless the density has a maximum there.", "The remaining notes are on the crystal's structure and ground state.", "r²SCAN puts the magnetic metals Cr, Fe and Co too low in energy beside many of their compounds, so one that has been made can seem unstable, most of all where that element is among its competing phases.", "r²SCAN can give a metal moments that are too large, or that the real one lacks, and can choose the wrong order."], "caution": "The crystal's structure or ground state is in some doubt; see the notes after the results.", "values": {"mean_charges_e": {"Fe": 0.74, "Rh": -0.29, "Pd": -0.36}, "mean_basin_volumes_Å3": {"Fe": 10.5, "Rh": 15.7, "Pd": 15.4}}, "structure": {"cell": {"a": 9.631, "c": 3.924}, "sites": [["Fe", "8h", 0.1403, 0.2346, 0], ["Rh", "8h", 0.0884, 0.6146, 0], ["Pd", "2a", 0, 0, 0], ["Pd", "8h", 0.309, 0.4426, 0]], "relaxed_in": "r²SCAN", "starting_structure": "a calculated one from the Alexandria database"}, "ground_state": {"method": "r²SCAN", "program": "our DFT code", "energy_above_hull_meV_per_atom": 75, "magnetic_order": "ferromagnetic"}, "notes_on_the_results": {"notes": ["The remaining notes are on the crystal's structure and ground state.", "The ground state leaves out spin–orbit coupling, which is strong on Rh, and can change or remove the moments, and with them the order and any gap."]}, "run_times": {"this_property": ["Our DFT code, r²SCAN single point with Bader charges (13 atoms, 648 k-points, spin-polarised): 2.0 min on 16 vCPUs (Intel Xeon)."]}}